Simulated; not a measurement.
{"formula": "Li2PtSi3", "space_group": "P6_3/mmc", "property": "Bader charges", "method": {"name": "r²SCAN, with Bader's analysis of the density", "program": "our DFT code", "known_error": "In our tests on over 100 crystals, our DFT code's and VASP's mean charges of an element differed by 0.01 e in the median, and by about 0.3 e at most, in perchlorates, where our DFT code's match a calculation with all the electrons."}, "notes": ["A Bader charge is not an oxidation state: in a salt it's usually smaller, and in an alloy it also counts how the atoms share the space.", "Our own script averages the atoms' charges, and gives any maximum of the density on a bond between two like atoms of a non-metal or metalloid to those atoms.", "Electrons between the atoms, as in an electride, count as an atom's unless the density has a maximum there.", "The values leave out spin–orbit coupling."], "values": {"mean_charges_e": {"Li": 0.88, "Pt": -1.82, "Si": 0.02}, "mean_basin_volumes_Å3": {"Li": 3.5, "Pt": 26.3, "Si": 17.7}}, "structure": {"cell": {"a": 5.054, "c": 7.799}, "sites": [["Li", "4f", "1/3", "2/3", 0.0658], ["Pt", "2a", 0, 0, 0], ["Si", "6h", 0.8237, 0.6474, 0.25]], "relaxed_in": "r²SCAN", "starting_structure": "a calculated one from the Open Quantum Materials Database"}, "ground_state": {"method": "r²SCAN", "program": "our DFT code", "energy_above_hull_meV_per_atom": 0, "magnetic_order": "none"}, "run_times": {"this_property": ["Our DFT code, r²SCAN single point with Bader charges (12 atoms, 700 k-points): 43 s on 4 vCPUs (Intel Xeon)."]}}